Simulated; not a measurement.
{"formula": "La2MgWO6", "space_group": "P-1", "property": "magnetic ordering temperature, exchange couplings and magnons", "method": {"name": "r²SCAN+U (U = 3 eV on W) fit to collinear orders' energies, with a classical Monte Carlo", "program": "The DFT code and UppASD 6.0.2", "known_error": "On oxides and fluorides with a U it was mostly too low, and came within a quarter of the measured ordering temperature for 7 of 9 in our first test but only 1 of 11 in a second, where it gave 0.1 to 2 times the measured one, and it was far too high for a ferromagnetic iodide."}, "notes": ["The couplings are from the energies of collinear orders, with the relaxed crystal held. 20 runs were made, in cells of up to 40 atoms. The k-meshes have 16 to 36 points.", "The magnons are from linear spin-wave theory without anisotropy.", "The Curie–Weiss temperature is much rougher than an ordering temperature, and can have the wrong sign where couplings compete.", "A coupling's neighbours are the number of such pairs that an atom of its first site has, on average.", "With the same couplings, quantum spins S would have mean-field and Curie–Weiss temperatures (S + 1)/S times as large as these classical ones.", "With a U the couplings and magnons may still be too strong. Classical spins order too low, which can hide that in the temperature.", "The values leave out spin–orbit coupling.", "The remaining notes are on the crystal's structure and ground state.", "The gap in r²SCAN+U may be too narrow, but a U on Mo or W can also open a gap in a crystal that is really a metal.", "The magnetic orders were compared without spin–orbit coupling, which is strong on W, and can change which is lowest.", "r²SCAN+U can choose the wrong magnetic order, or give one to a crystal that really has none."], "caution": "The crystal's structure or ground state is in some doubt; see the notes after the results.", "structure": {"cell": {"a": 5.553, "b": 5.602, "c": 5.624, "alpha": 61.64, "beta": 61.52, "gamma": 60.45}, "sites": [["La", "2i", 0.2486, 0.2612, 0.237], ["Mg", "1a", 0, 0, 0], ["W", "1h", 0.5, 0.5, 0.5], ["O", "2i", 0.19, 0.3081, 0.8019], ["O", "2i", 0.2507, 0.8393, 0.6523], ["O", "2i", 0.3184, 0.7055, 0.1858]], "relaxed_in": "r²SCAN+U (U = 3 eV on W)", "starting_structure": "a calculated one from the Alexandria database"}, "values": {"neel_temperature_K": 20, "mean_field_temperature_K": 28, "curie_weiss_temperature_K": -23, "model_keeps_the_order": true, "magnon_bandwidth_meV": 8.4, "fastest_magnon_speed_km_per_s": 4.2, "slowest_magnon_speed_km_per_s": 1.8, "mean_spins_with_what_they_induce_μB": {"W": 2.0}, "chief_couplings": [{"pair": "W–W", "distance_Å": 5.55, "neighbours": 2, "spins": "opposed", "J_meV": -1.26}, {"pair": "W–W", "distance_Å": 5.61, "neighbours": 2, "spins": "parallel", "J_meV": 0.5}, {"pair": "W–W", "distance_Å": 5.61, "neighbours": 2, "spins": "opposed", "J_meV": -0.34}, {"pair": "W–W", "distance_Å": 5.61, "neighbours": 2, "spins": "parallel", "J_meV": -0.11}, {"pair": "W–W", "distance_Å": 5.72, "neighbours": 2, "spins": "opposed", "J_meV": -0.14}, {"pair": "W–W", "distance_Å": 5.75, "neighbours": 2, "spins": "opposed", "J_meV": -1.54}, {"pair": "W–W", "distance_Å": 7.94, "neighbours": 2, "spins": "parallel", "J_meV": -0.04}]}, "ground_state": {"method": "r²SCAN+U", "program": "dft", "energy_above_hull_meV_per_atom": 40, "magnetic_order": "antiferromagnetic"}, "notes_on_the_results": {"notes": ["They are fitted to E = −Σ J e·e over pairs of unit vectors, so a positive J favours parallel spins. There are 7 couplings, out to 7.9 Å, which take in those of longer bonds. The fit misses the energies by 0.02 meV per spin, where those energies span 6.6 meV per spin.", "All of one atom's couplings add up to: W +7.26 meV. In such a sum each counts as positive where it favours this order. In the model, parallel spins lie 6.6 meV per spin above this order, with the structure held.", "In the model this order is stable against every small turn, so no spiral, canting or other order lies lower.", "The remaining notes are on the crystal's structure and ground state.", "The lowest calculated mixture of competing phases rests on the fitted energy of W, with which that metal's compounds are usually off by 0.1 eV for each of its atoms, and seldom by over 0.3. Alloys and other metal-rich compounds of W are left out in r²SCAN+U, and one of them might lower the mixture."]}, "run_times": {"this_property": ["r²SCAN+U single point, 20 runs (spin-polarised): from 6 s (20 atoms, 32 k-points) to 26 s (40 atoms, 3×3×3 k-mesh) on 16 vCPUs (AMD EPYC), summing to 4.2 min.", "UppASD, classical Heisenberg Monte Carlo temperature scan with the model's ground state and spin waves (2 spins and 14 couplings per cell, supercells of some thousands of spins): 21 s on 16 vCPUs (AMD EPYC).", "Together these used 73 vCPU-minutes."]}}